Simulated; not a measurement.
{"formula": "Rb6CaCl8", "space_group": "R-3", "property": "Bader charges", "method": {"name": "r²SCAN+rVV10, with Bader's analysis of the density", "program": "our DFT code", "known_error": "In our tests on over 100 crystals, our DFT code's and VASP's mean charges of an element differed by 0.01 e in the median, and by about 0.3 e at most, in perchlorates, where our DFT code's match a calculation with all the electrons."}, "notes": ["A Bader charge is not an oxidation state: in a salt it's usually smaller, and in an alloy it also counts how the atoms share the space.", "Our own script averages the atoms' charges, and gives any maximum of the density on a bond between two like atoms of a non-metal or metalloid to those atoms.", "The remaining notes are on the crystal's structure and ground state.", "The gap of a halide in r²SCAN+rVV10 is typically 25 to 35% too narrow, by our tests."], "values": {"mean_charges_e": {"Rb": 0.86, "Ca": 1.59, "Cl": -0.84}, "mean_basin_volumes_Å3": {"Rb": 27.3, "Ca": 13.1, "Cl": 35.5}}, "structure": {"cell": {"a": 9.436, "c": 18.883}, "sites": [["Rb", "18f", 0.0177, 0.4086, 0.9183], ["Ca", "3a", 0, 0, 0], ["Cl", "6c", 0, 0, 0.3439], ["Cl", "18f", 0.0084, 0.2441, 0.0821]], "relaxed_in": "r²SCAN+rVV10", "starting_structure": "a calculated one from the Alexandria database"}, "ground_state": {"method": "r²SCAN+rVV10", "program": "our DFT code", "energy_above_hull_meV_per_atom": 26, "magnetic_order": "none"}, "notes_on_the_results": {"notes": ["The basins leave out 5% of the cell, where the density is under 0.001 electrons per bohr³."]}, "run_times": {"this_property": ["Our DFT code, r²SCAN+rVV10 single point with Bader charges (15 atoms, 80 k-points): 11 s on 16 vCPUs (Intel Xeon)."]}}